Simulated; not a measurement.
{"formula": "Rb3AlF7", "space_group": "P4/mbm", "property": "Bader charges", "method": {"name": "r²SCAN, with Bader's analysis of the density", "program": "our DFT code", "known_error": "In our tests on over 100 crystals, our DFT code's and VASP's mean charges of an element differed by 0.01 e in the median, and by about 0.3 e at most, in perchlorates, where our DFT code's match a calculation with all the electrons."}, "notes": ["Sites are numbered by element in the order of the structure's list, and are given only where an element's atoms differ by 0.05 e or more.", "A Bader charge is not an oxidation state: in a salt it's usually smaller, and in an alloy it also counts how the atoms share the space.", "Our own script averages the atoms' charges, and gives any maximum of the density on a bond between two like atoms of a non-metal or metalloid to those atoms.", "Electrons between the atoms, as in an electride, count as an atom's unless the density has a maximum there.", "The remaining notes are on the crystal's structure and ground state.", "r²SCAN can give a metal moments that are too large, or that the real one lacks, and can choose the wrong order."], "caution": "The crystal's structure or ground state is in some doubt; see the notes after the results.", "structure": {"cell": {"a": 7.901, "c": 5.917}, "sites": [["Rb", "2a", 0, 0, 0], ["Rb", "4h", 0.1863, 0.6863, 0.5], ["Al", "2d", 0, 0.5, 0], ["F", "2b", 0, 0, 0.5], ["F", "4g", 0.1606, 0.6606, 0], ["F", "8k", 0.3883, 0.8883, 0.2204]], "relaxed_in": "r²SCAN", "starting_structure": "a calculated one from the Alexandria database"}, "values": {"mean_charges_e": {"Rb": 0.92, "Al": 2.63, "F": -0.77}, "charges_of_unlike_sites_e": {"F1": -0.68, "F2": -0.8, "F3": -0.78}, "mean_basin_volumes_Å3": {"Rb": 24.9, "Al": 3.0, "F": 15.3}}, "ground_state": {"method": "r²SCAN", "program": "our DFT code", "energy_above_hull_meV_per_atom": 56, "magnetic_order": "ferromagnetic", "kind_of_order_is_decided_in_this_method": false}, "notes_on_the_results": {"notes": ["The remaining notes are on the crystal's structure and ground state.", "The magnetic order is undecided, since the lowest states are too close to rank with confidence.", "The ground state's Fermi level lies less than 0.1 eV below a gap of about 7.8 eV, with 2 holes between them for every 22 atoms. The crystal's carriers and moments are those of holes in its anions' p bands. A functional without exact exchange spreads such holes too far, and so can a hybrid on the same symmetric structure. A real crystal would probably trap them, on single anions or in bonds between two, and not be a magnetic metal."]}, "run_times": {"this_property": ["Our DFT code, r²SCAN single point with Bader charges (22 atoms, 250 k-points, spin-polarised): 83 s on 16 vCPUs (Intel Xeon)."]}}